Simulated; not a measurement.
{"subject": "A step of wet etching: the Si–O bond of Si(CH₂Cl)(OH)₂–OSiH₃, attacked in water by HF with H₃O⁺, with 3 further water molecules", "context": "The cluster is a free molecule that stands for one site of a low-k film or a silane's monolayer, with no lattice to hold it. The etchant is met in acidified HF. Clusters and etchants are crossed systematically, so this needn't be a workable etch, and one step's rate isn't a film's etch rate.", "cluster_smiles": "O[Si:1](O)(CCl)[O:2][SiH3]", "etchant_smiles": "[FH:3].[OH3+]", "numbered_atoms": "1 is the centre, 2 leaves it, and 3 or an atom like it attacks. Protons on N, O, S and halogens are free to move, so the names are of the starting forms.", "total_charge": 1, "method": {"search": "A learned potential (OrbMol-v2), with a correction for the solvent that we fitted to DFT, searched at random for the complexes, intermediates and saddles, with protons passing directly or by way of the other molecules. It kept only paths on which the named etchant breaks the named bond, though a water may bind the centre too, and which leave the cluster's other bonds whole. So an attack by another of the molecules, on another bond or on a capping group may be faster. Most of that search ran on a quicker network that we taught to copy the potential, which then refined the lowest. All structures are closed shells, so no path by way of radicals, or of the solid's own electrons and holes, was searched.", "structures_and_vibrations": "B3LYP-D4 in PySCF, in a C-PCM continuum of water with SMD's radii (but at least 2 Å for metals), then converged the lowest candidates, followed each saddle downhill to both its ends by relaxations in short steps, and gave the vibrations, by differences of its forces. Its basis is def2-SVP on H to F, and def2-TZVP on heavier atoms without the main groups' f functions, with diffuse functions on N, chalcogens and halogens. Every structure, vibration and energy here is from DFT or beyond. ", "energies": "Final energies are single points by PySCF, in the def2-TZVPD basis with density fitting, in SMD's continuum of water at 25 °C, with SMD18's radii for Br and I and at least 2 Å for each metal. Elements past Kr have def2's scalar-relativistic core potentials, and there is no other relativity, no spin–orbit coupling and no counterpoise correction. The second continuum is C-PCM, with 1.2 times the van der Waals radii (1.32 Å for H, and at least 2.4 Å for metals) and no surface tensions. The values in a vacuum are on the same structures. There most ions with two or more negative charges don't bind their last electrons, which only the basis holds in. CCSD(T) is a composite estimate of its basis limit in a vacuum, with ωB97M-V's solvation energy added: Hartree–Fock in quadruple zeta, MP2's correlation extrapolated from triple and quadruple zeta (both by PySCF), and Psi4's DLPNO-CCSD(T) less its local MP2 in triple zeta, with its normal cut-offs, but for a tight one on pairs and looser ones on triples. The bases are jun-cc-pV(n+d)Z for H, B to F and Al to Cl, cc-pwCVnZ for the d block, and aug-cc-pwCVnZ less its highest diffuse shell for the heavier p block, with core potentials from Cu on. The d block's outer cores and the heavier p block's d shells are correlated, and other cores are frozen. On 14 small reactions of ours, the local approximation was 0.014 eV (0.6% of their mean size) from canonical CCSD(T) on average, and at most 0.04 eV (3%), and bound every complex a little too weakly.", "charges_and_bond_orders": "Charges, Wiberg's bond orders (both in intrinsic atomic orbitals) and frontier levels are ωB97M-V's in SMD. Atoms are numbered by their lines in that point's own structure, and angles are in degrees.", "free_energies": "A free energy adds to each method's energy the zero-point and thermal terms of a rigid rotor and harmonic oscillator, with Grimme's free-rotor entropy for soft modes, at 1 mol/L. Each state is the lowest arrangement that was found for it, with no symmetry number or entropy of conformers, so values are for one bond. Changes of conformer and of hydrogen bonds, the moves of protons away from an intermediate's centre or within the reactants' and products' complexes, and a metal's uptake of water are all taken to be fast.", "barriers_and_rates": "The barrier is the largest rise in free energy along the path, from the separate reactants, their complex, or any intermediate that is reached before that rise's top. B3LYP-D4, with estimated thermal terms, judges which minima off the path are so reached. But where such a minimum seemed deep enough to raise the barrier, and its way in lay within about 30 kJ/mol of that top, ωB97M-V at 25 °C settles it for all methods. Every method's barrier is along the path that is lowest by ωB97M-V, which needn't be its own lowest. Rates are Eyring's, with no tunnelling or recrossing. The continuum is that of pure water at 25 °C at every temperature, which is a rough stand-in for a hot or concentrated bath, and its own entropy is counted in the energy. Bringing molecules together costs a gas's entropy here, so a barrier from the separate reactants probably grows too fast with temperature, by roughly 15 kJ/mol in 100 K, and these rates give no reliable activation energy."}, "known_errors": "These calculations missed their check against measurements, in every method. On 31 measured rates of molecules in water, ωB97M-V's barriers are 13 kJ/mol (17%) off on average, which is over a hundredfold in rate. It orders 49 of 53 clearly different pairs of molecules' rates rightly, but its differences are about as far off as the measured ones are large. Against 19 etch rates of Si, Ge and their compounds, each taken as one site's barrier, it's 27 kJ/mol (30%) off, and orders only 16 of 21 clear pairs rightly, so it doesn't predict selectivities. Its 22 activation energies are 30 kJ/mol (51%) too low on average. No molecule tested an oxidation, fluoride's attack on Si, or any bond of Si or Ge but Si–O, and nothing tested HfO₂, ZrO₂, a low-k film or any III–V compound but AlN. For Si–O bonds, ωB97M-V's barriers are 13 kJ/mol (19%) too high on average for four methylsiloxanes with H₃O⁺ and OH⁻, but 30 (30%) too low against six etch rates of silica. In our own tests, three new searches in place of the one, with an earlier and less thorough way of following them up, moved 102 barriers by 4 kJ/mol (6%) on average, 13 of them by over 10, and by at most 26. Converging and vibrating the structures again in a triple-zeta basis on every atom moved 21 smaller cases' barriers by 1.2 kJ/mol (1.4%) on average, and by at most 4. The forces leave out the grid's response. Adding it, on a finer grid, moved 34 structures' free energies by 0.3 kJ/mol on average (0.4% of a typical barrier), and by at most 3.", "separate_reactants": {"about": "The zero of every level is the cluster alone at 1 mol/L, and the etchant together with its waters at 1 mol/L, each in the continuum. That leaves out the coming together of HF and H₃O⁺ from a dilute bath, whose free energy is +21 kJ/mol by ωB97M-V at 1 mol/L, from three waters round each.", "cluster": {"centre": "Si2", "centre's_charge": 1.87, "centre's_neighbours": [{"atoms": "Si2–O6", "group": "O(Si), which leaves", "length_ang": 1.624, "bond_order": 0.73, "charge": -1.02, "hydrogen_bonds_accepted": 0}, {"atoms": "Si2–O1", "group": "OH", "length_ang": 1.636, "bond_order": 0.76, "charge": -0.91, "hydrogen_bonds_accepted": 0, "angle_from_the_leaving_atom": 111}, {"atoms": "Si2–O3", "group": "OH", "length_ang": 1.636, "bond_order": 0.76, "charge": -0.91, "hydrogen_bonds_accepted": 0, "angle_from_the_leaving_atom": 111}, {"atoms": "Si2–C4", "group": "CH₂(Cl)", "length_ang": 1.87, "bond_order": 0.73, "charge": -0.72, "angle_from_the_leaving_atom": 109}], "highest_filled_eV": -10.372, "lowest_empty_eV": 0.676}, "etchant_with_its_waters": {"molecules": "HF + H₃O⁺ + 3 H₂O", "highest_filled_eV": -12.274, "imaginary_modes_counted_as_real_per_cm": ["30i"]}}, "mechanism": "associative: the centre takes a new group, and the bond breaks afterwards", "lowest_path_found": [{"point": "the reactants' complex", "molecules": "Si₂CH₇O₃Cl + HF + H₃O⁺ + 3 H₂O", "free_energy_at_25_C_kJ_per_mol": {"ωB97M-V": 21.3, "PBE0-D3(BJ)": 15.8, "r²SCAN-D4": 19.2, "LC-ωPBE-D3(BJ)": 21.7, "ωB97M-V in C-PCM": 20.4}, "energy_without_thermal_terms_by_ωB97M-V_kJ_per_mol": -42.1, "centre": "Si2", "centre's_charge": 1.86, "centre's_neighbours": [{"atoms": "Si2–O6", "group": "O(Si), which leaves", "length_ang": 1.617, "bond_order": 0.75, "charge": -1.01, "hydrogen_bonds_accepted": 0}, {"atoms": "Si2–O1", "group": "OH", "length_ang": 1.649, "bond_order": 0.72, "charge": -0.87, "hydrogen_bonds_accepted": 1, "angle_from_the_leaving_atom": 112}, {"atoms": "Si2–O3", "group": "OH", "length_ang": 1.633, "bond_order": 0.76, "charge": -0.88, "hydrogen_bonds_accepted": 1, "angle_from_the_leaving_atom": 107}, {"atoms": "Si2–C4", "group": "CH₂(Cl)", "length_ang": 1.866, "bond_order": 0.75, "charge": -0.71, "angle_from_the_leaving_atom": 107}], "imaginary_modes_counted_as_real_per_cm": ["4i"]}, {"point": "saddle 1", "what": "Between the two ends of its descents, Si2–F8 forms, H20 moves from F8 to O11, H22 moves from O9 to O1 and H26 moves from O11 to O12.", "unstable_mode_per_cm": "165i", "that_mode_mostly_changes": ["Si2–F8", "F8–H20"], "free_energy_at_25_C_kJ_per_mol": {"ωB97M-V": 68.3, "PBE0-D3(BJ)": 71.7, "r²SCAN-D4": 64.7, "LC-ωPBE-D3(BJ)": 73.7, "ωB97M-V in C-PCM": 78.5}, "energy_without_thermal_terms_by_ωB97M-V_kJ_per_mol": -7.5, "centre": "Si2", "centre's_charge": 1.82, "centre's_neighbours": [{"atoms": "Si2–O6", "group": "O(Si), which leaves", "length_ang": 1.63, "bond_order": 0.75, "charge": -1.0, "hydrogen_bonds_accepted": 0}, {"atoms": "Si2–O1", "group": "OH", "length_ang": 1.711, "bond_order": 0.61, "charge": -0.84, "hydrogen_bonds_accepted": 1, "angle_from_the_leaving_atom": 100}, {"atoms": "Si2–O3", "group": "OH", "length_ang": 1.663, "bond_order": 0.72, "charge": -0.87, "hydrogen_bonds_accepted": 1, "angle_from_the_leaving_atom": 119}, {"atoms": "Si2–C4", "group": "CH₂(Cl)", "length_ang": 1.883, "bond_order": 0.74, "charge": -0.69, "angle_from_the_leaving_atom": 115}, {"atoms": "Si2–F8", "group": "F", "length_ang": 2.202, "bond_order": 0.2, "charge": -0.61, "hydrogen_bonds_accepted": 1, "angle_from_the_leaving_atom": 84}], "other_changing_bonds": [{"atoms": "O1–H22", "length_ang": 1.47, "bond_order": 0.22}, {"atoms": "F8–H20", "length_ang": 1.3, "bond_order": 0.28}, {"atoms": "O9–H22", "length_ang": 1.052, "bond_order": 0.6}, {"atoms": "O11–H20", "length_ang": 1.088, "bond_order": 0.55}, {"atoms": "O11–H26", "length_ang": 1.037, "bond_order": 0.63}, {"atoms": "O12–H26", "length_ang": 1.515, "bond_order": 0.2}], "other_imaginary_modes_counted_as_real_per_cm": ["18i"]}, {"point": "intermediate 1", "what": "an adduct", "molecules": "Si₂CH₈O₃ClF + H₃O⁺ + 3 H₂O", "free_energy_at_25_C_kJ_per_mol": {"ωB97M-V": 22.6, "PBE0-D3(BJ)": 30.5, "r²SCAN-D4": 27.9, "LC-ωPBE-D3(BJ)": 30.3, "ωB97M-V in C-PCM": 24.1}, "energy_without_thermal_terms_by_ωB97M-V_kJ_per_mol": -55.3, "centre": "Si2", "centre's_charge": 1.83, "centre's_neighbours": [{"atoms": "Si2–O6", "group": "O(Si), which leaves", "length_ang": 1.649, "bond_order": 0.71, "charge": -1.01, "hydrogen_bonds_accepted": 0}, {"atoms": "Si2–O1", "group": "OH", "length_ang": 1.682, "bond_order": 0.68, "charge": -0.84, "hydrogen_bonds_accepted": 1, "angle_from_the_leaving_atom": 119}, {"atoms": "Si2–O3", "group": "OH₂", "length_ang": 1.933, "bond_order": 0.37, "charge": -0.7, "hydrogen_bonds_accepted": 0, "angle_from_the_leaving_atom": 85}, {"atoms": "Si2–C4", "group": "CH₂(Cl)", "length_ang": 1.888, "bond_order": 0.74, "charge": -0.68, "angle_from_the_leaving_atom": 123}, {"atoms": "Si2–F8", "group": "F", "length_ang": 1.704, "bond_order": 0.51, "charge": -0.63, "hydrogen_bonds_accepted": 0, "angle_from_the_leaving_atom": 94}]}, {"point": "saddle 2", "what": "Between the two ends of its descents, H24 moves from O12 to O6.", "unstable_mode_per_cm": "488i", "that_mode_mostly_changes": ["O6–H24", "O12–H24"], "free_energy_at_25_C_kJ_per_mol": {"ωB97M-V": 41.3, "PBE0-D3(BJ)": 47.1, "r²SCAN-D4": 42.0, "LC-ωPBE-D3(BJ)": 43.7, "ωB97M-V in C-PCM": 39.1}, "energy_without_thermal_terms_by_ωB97M-V_kJ_per_mol": -19.3, "note": "By ωB97M-V, with the thermal terms, it lies under a neighbouring minimum, and so is no barrier from that side.", "centre": "Si2", "centre's_charge": 1.84, "centre's_neighbours": [{"atoms": "Si2–O6", "group": "O(Si), which leaves", "length_ang": 1.821, "bond_order": 0.45, "charge": -0.92, "hydrogen_bonds_accepted": 1}, {"atoms": "Si2–O1", "group": "OH₂", "length_ang": 1.738, "bond_order": 0.56, "charge": -0.72, "hydrogen_bonds_accepted": 0, "angle_from_the_leaving_atom": 85}, {"atoms": "Si2–O3", "group": "OH", "length_ang": 1.659, "bond_order": 0.74, "charge": -0.89, "hydrogen_bonds_accepted": 0, "angle_from_the_leaving_atom": 88}, {"atoms": "Si2–C4", "group": "CH₂(Cl)", "length_ang": 1.891, "bond_order": 0.73, "charge": -0.69, "angle_from_the_leaving_atom": 93}, {"atoms": "Si2–F8", "group": "F", "length_ang": 1.701, "bond_order": 0.51, "charge": -0.64, "hydrogen_bonds_accepted": 0, "angle_from_the_leaving_atom": 172}], "other_changing_bonds": [{"atoms": "O6–H24", "length_ang": 1.223, "bond_order": 0.4}, {"atoms": "O12–H24", "length_ang": 1.191, "bond_order": 0.43}]}, {"point": "intermediate 2", "what": "an adduct", "molecules": "Si₂CH₉O₃ClF⁺ + 4 H₂O", "free_energy_at_25_C_kJ_per_mol": {"ωB97M-V": 42.2, "PBE0-D3(BJ)": 49.6, "r²SCAN-D4": 46.3, "LC-ωPBE-D3(BJ)": 45.5, "ωB97M-V in C-PCM": 36.6}, "energy_without_thermal_terms_by_ωB97M-V_kJ_per_mol": -24.1, "centre": "Si2", "centre's_charge": 1.85, "centre's_neighbours": [{"atoms": "Si2–O6", "group": "OH(Si), which leaves", "length_ang": 1.884, "bond_order": 0.4, "charge": -0.86, "hydrogen_bonds_accepted": 0}, {"atoms": "Si2–O1", "group": "OH₂", "length_ang": 1.723, "bond_order": 0.58, "charge": -0.73, "hydrogen_bonds_accepted": 0, "angle_from_the_leaving_atom": 85}, {"atoms": "Si2–O3", "group": "OH", "length_ang": 1.653, "bond_order": 0.75, "charge": -0.88, "hydrogen_bonds_accepted": 0, "angle_from_the_leaving_atom": 85}, {"atoms": "Si2–C4", "group": "CH₂(Cl)", "length_ang": 1.886, "bond_order": 0.74, "charge": -0.7, "angle_from_the_leaving_atom": 91}, {"atoms": "Si2–F8", "group": "F", "length_ang": 1.686, "bond_order": 0.53, "charge": -0.63, "hydrogen_bonds_accepted": 0, "angle_from_the_leaving_atom": 173}], "imaginary_modes_counted_as_real_per_cm": ["29i"]}, {"point": "saddle 3", "what": "Between the two ends of its descents, H26 moves from O1 to O11.", "unstable_mode_per_cm": "454i", "that_mode_mostly_changes": ["O1–H26", "O11–H26"], "free_energy_at_25_C_kJ_per_mol": {"ωB97M-V": 43.7, "PBE0-D3(BJ)": 49.9, "r²SCAN-D4": 46.1, "LC-ωPBE-D3(BJ)": 46.4, "ωB97M-V in C-PCM": 40.4}, "energy_without_thermal_terms_by_ωB97M-V_kJ_per_mol": -21.4, "centre": "Si2", "centre's_charge": 1.84, "centre's_neighbours": [{"atoms": "Si2–O6", "group": "OH(Si), which leaves", "length_ang": 1.913, "bond_order": 0.37, "charge": -0.85, "hydrogen_bonds_accepted": 0}, {"atoms": "Si2–O1", "group": "OH", "length_ang": 1.698, "bond_order": 0.63, "charge": -0.78, "hydrogen_bonds_accepted": 1, "angle_from_the_leaving_atom": 85}, {"atoms": "Si2–O3", "group": "OH", "length_ang": 1.657, "bond_order": 0.74, "charge": -0.89, "hydrogen_bonds_accepted": 0, "angle_from_the_leaving_atom": 84}, {"atoms": "Si2–C4", "group": "CH₂(Cl)", "length_ang": 1.888, "bond_order": 0.74, "charge": -0.69, "angle_from_the_leaving_atom": 90}, {"atoms": "Si2–F8", "group": "F", "length_ang": 1.689, "bond_order": 0.53, "charge": -0.64, "hydrogen_bonds_accepted": 0, "angle_from_the_leaving_atom": 175}], "other_changing_bonds": [{"atoms": "O1–H26", "length_ang": 1.206, "bond_order": 0.41}, {"atoms": "O11–H26", "length_ang": 1.204, "bond_order": 0.42}]}, {"point": "intermediate 3", "what": "an adduct", "molecules": "Si₂CH₈O₃ClF + H₃O⁺ + 3 H₂O", "free_energy_at_25_C_kJ_per_mol": {"ωB97M-V": 39.0, "PBE0-D3(BJ)": 46.6, "r²SCAN-D4": 44.7, "LC-ωPBE-D3(BJ)": 45.0, "ωB97M-V in C-PCM": 39.2}, "energy_without_thermal_terms_by_ωB97M-V_kJ_per_mol": -40.9, "centre": "Si2", "centre's_charge": 1.83, "centre's_neighbours": [{"atoms": "Si2–O6", "group": "OH(Si), which leaves", "length_ang": 1.974, "bond_order": 0.33, "charge": -0.84, "hydrogen_bonds_accepted": 0}, {"atoms": "Si2–O1", "group": "OH", "length_ang": 1.676, "bond_order": 0.7, "charge": -0.85, "hydrogen_bonds_accepted": 1, "angle_from_the_leaving_atom": 83}, {"atoms": "Si2–O3", "group": "OH", "length_ang": 1.67, "bond_order": 0.7, "charge": -0.87, "hydrogen_bonds_accepted": 1, "angle_from_the_leaving_atom": 83}, {"atoms": "Si2–C4", "group": "CH₂(Cl)", "length_ang": 1.886, "bond_order": 0.74, "charge": -0.69, "angle_from_the_leaving_atom": 89}, {"atoms": "Si2–F8", "group": "F", "length_ang": 1.686, "bond_order": 0.54, "charge": -0.63, "hydrogen_bonds_accepted": 0, "angle_from_the_leaving_atom": 175}]}, {"point": "saddle 4", "what": "Between the two ends of its descents, Si2–O6 breaks.", "unstable_mode_per_cm": "10i", "that_mode_mostly_changes": ["Si2–O6"], "free_energy_at_25_C_kJ_per_mol": {"ωB97M-V": 41.7, "PBE0-D3(BJ)": 50.6, "r²SCAN-D4": 47.8, "LC-ωPBE-D3(BJ)": 51.6, "ωB97M-V in C-PCM": 39.0}, "energy_without_thermal_terms_by_ωB97M-V_kJ_per_mol": -29.7, "centre": "Si2", "centre's_charge": 1.89, "centre's_neighbours": [{"atoms": "Si2–O6", "group": "OH(Si), which leaves", "length_ang": 2.547, "bond_order": 0.11, "charge": -0.89, "hydrogen_bonds_accepted": 0}, {"atoms": "Si2–O1", "group": "OH", "length_ang": 1.649, "bond_order": 0.73, "charge": -0.85, "hydrogen_bonds_accepted": 1, "angle_from_the_leaving_atom": 76}, {"atoms": "Si2–O3", "group": "OH", "length_ang": 1.643, "bond_order": 0.74, "charge": -0.87, "hydrogen_bonds_accepted": 1, "angle_from_the_leaving_atom": 77}, {"atoms": "Si2–C4", "group": "CH₂(Cl)", "length_ang": 1.87, "bond_order": 0.77, "charge": -0.69, "angle_from_the_leaving_atom": 80}, {"atoms": "Si2–F8", "group": "F", "length_ang": 1.633, "bond_order": 0.61, "charge": -0.6, "hydrogen_bonds_accepted": 0, "angle_from_the_leaving_atom": 177}]}, {"point": "the products' complex", "molecules": "SiCH₄O₂ClF + SiH₄O + H₃O⁺ + 3 H₂O", "free_energy_at_25_C_kJ_per_mol": {"ωB97M-V": 12.2, "PBE0-D3(BJ)": 10.8, "r²SCAN-D4": 13.5, "LC-ωPBE-D3(BJ)": 17.3, "ωB97M-V in C-PCM": 7.7}, "energy_without_thermal_terms_by_ωB97M-V_kJ_per_mol": -53.6, "centre": "Si2", "centre's_charge": 1.92, "centre's_neighbours": [{"atoms": "Si2–O6", "group": "OH(Si), which leaves", "length_ang": 3.8, "bond_order": 0, "charge": -0.87, "hydrogen_bonds_accepted": 1}, {"atoms": "Si2–O1", "group": "OH", "length_ang": 1.637, "bond_order": 0.74, "charge": -0.88, "hydrogen_bonds_accepted": 1}, {"atoms": "Si2–O3", "group": "OH", "length_ang": 1.617, "bond_order": 0.8, "charge": -0.89, "hydrogen_bonds_accepted": 1}, {"atoms": "Si2–C4", "group": "CH₂(Cl)", "length_ang": 1.858, "bond_order": 0.77, "charge": -0.72}, {"atoms": "Si2–F8", "group": "F", "length_ang": 1.612, "bond_order": 0.64, "charge": -0.58, "hydrogen_bonds_accepted": 0}]}], "barrier": {"at_25_C_kJ_per_mol": {"ωB97M-V": 68.3, "PBE0-D3(BJ)": 71.7, "r²SCAN-D4": 64.7, "LC-ωPBE-D3(BJ)": 73.7, "ωB97M-V in C-PCM": 78.5}, "range_over_the_methods_kJ_per_mol": 13.8, "that_range_as_percent_of_ωB97M-V's_barrier": 20, "by_ωB97M-V_it_runs": "from the separate reactants to saddle 1", "its_parts_by_ωB97M-V_kJ_per_mol": {"energy_in_a_vacuum": -27.0, "the_continuum": 19.6, "zero_point_energy": 17.1, "thermal_enthalpy": -3.4, "minus_T_times_entropy": 62.0}, "the_same_rise_by_the_structures'_B3LYP-D4_kJ_per_mol": 73.2}, "rates": [{"celsius": 25, "barrier_by_ωB97M-V_kJ_per_mol": 68.3, "log10_of_the_rate_per_second_with_1_mol_per_L_of_etchant_with_its_parts_together": {"ωB97M-V": 0.8, "PBE0-D3(BJ)": 0.2, "r²SCAN-D4": 1.5, "LC-ωPBE-D3(BJ)": -0.1, "ωB97M-V in C-PCM": -1.0}}, {"celsius": 80, "barrier_by_ωB97M-V_kJ_per_mol": 79.9, "log10_of_the_rate_per_second_with_1_mol_per_L_of_etchant_with_its_parts_together": {"ωB97M-V": 1.0, "PBE0-D3(BJ)": 0.5, "r²SCAN-D4": 1.6, "LC-ωPBE-D3(BJ)": 0.3, "ωB97M-V in C-PCM": -0.5}}], "another_path": {"mechanism": "associative: the centre takes a new group, and the bond breaks afterwards", "points": ["the reactants' complex", {"point": "saddle 5", "what": "Between the two ends of its descents, Si2–F8 forms and H22 moves from F8 to O9.", "unstable_mode_per_cm": "182i", "that_mode_mostly_changes": ["Si2–F8", "F8–H22", "O9–H22"], "free_energy_at_25_C_kJ_per_mol": {"ωB97M-V": 70.0, "PBE0-D3(BJ)": 73.4, "r²SCAN-D4": 66.2, "LC-ωPBE-D3(BJ)": 74.2, "ωB97M-V in C-PCM": 81.7}, "energy_without_thermal_terms_by_ωB97M-V_kJ_per_mol": -7.3, "centre": "Si2", "centre's_charge": 1.81, "centre's_neighbours": [{"atoms": "Si2–O6", "group": "O(Si), which leaves", "length_ang": 1.692, "bond_order": 0.62, "charge": -1.01, "hydrogen_bonds_accepted": 1}, {"atoms": "Si2–O1", "group": "OH", "length_ang": 1.649, "bond_order": 0.76, "charge": -0.9, "hydrogen_bonds_accepted": 0, "angle_from_the_leaving_atom": 97}, {"atoms": "Si2–O3", "group": "OH", "length_ang": 1.674, "bond_order": 0.7, "charge": -0.86, "hydrogen_bonds_accepted": 1, "angle_from_the_leaving_atom": 97}, {"atoms": "Si2–C4", "group": "CH₂(Cl)", "length_ang": 1.888, "bond_order": 0.74, "charge": -0.69, "angle_from_the_leaving_atom": 103}, {"atoms": "Si2–F8", "group": "F", "length_ang": 2.14, "bond_order": 0.22, "charge": -0.59, "hydrogen_bonds_accepted": 1, "angle_from_the_leaving_atom": 178}], "other_changing_bonds": [{"atoms": "F8–H22", "length_ang": 1.235, "bond_order": 0.32}, {"atoms": "O9–H22", "length_ang": 1.127, "bond_order": 0.5}]}, {"point": "intermediate 4", "what": "an adduct", "molecules": "Si₂CH₇O₃ClF⁻ + 2 H₃O⁺ + 2 H₂O", "free_energy_at_25_C_kJ_per_mol": {"ωB97M-V": 58.1, "PBE0-D3(BJ)": 62.0, "r²SCAN-D4": 56.8, "LC-ωPBE-D3(BJ)": 61.6, "ωB97M-V in C-PCM": 70.5}, "energy_without_thermal_terms_by_ωB97M-V_kJ_per_mol": -22.7, "centre": "Si2", "centre's_charge": 1.82, "centre's_neighbours": [{"atoms": "Si2–O6", "group": "O(Si), which leaves", "length_ang": 1.768, "bond_order": 0.51, "charge": -0.99, "hydrogen_bonds_accepted": 1}, {"atoms": "Si2–O1", "group": "OH", "length_ang": 1.671, "bond_order": 0.73, "charge": -0.89, "hydrogen_bonds_accepted": 0, "angle_from_the_leaving_atom": 90}, {"atoms": "Si2–O3", "group": "OH", "length_ang": 1.729, "bond_order": 0.6, "charge": -0.8, "hydrogen_bonds_accepted": 2, "angle_from_the_leaving_atom": 87}, {"atoms": "Si2–C4", "group": "CH₂(Cl)", "length_ang": 1.898, "bond_order": 0.72, "charge": -0.7, "angle_from_the_leaving_atom": 97}, {"atoms": "Si2–F8", "group": "F", "length_ang": 1.743, "bond_order": 0.47, "charge": -0.65, "hydrogen_bonds_accepted": 0, "angle_from_the_leaving_atom": 174}]}, {"point": "saddle 6", "what": "Between the two ends of its descents, H26 moves from O11 to O1.", "unstable_mode_per_cm": "303i", "that_mode_mostly_changes": ["O1–H26", "O11–H26"], "free_energy_at_25_C_kJ_per_mol": {"ωB97M-V": 46.3, "PBE0-D3(BJ)": 49.9, "r²SCAN-D4": 45.2, "LC-ωPBE-D3(BJ)": 47.5, "ωB97M-V in C-PCM": 51.5}, "energy_without_thermal_terms_by_ωB97M-V_kJ_per_mol": -22.8, "note": "By ωB97M-V, with the thermal terms, it lies under a neighbouring minimum, and so is no barrier from that side.", "centre": "Si2", "centre's_charge": 1.83, "centre's_neighbours": [{"atoms": "Si2–O6", "group": "O(Si), which leaves", "length_ang": 1.767, "bond_order": 0.51, "charge": -0.99, "hydrogen_bonds_accepted": 1}, {"atoms": "Si2–O1", "group": "OH", "length_ang": 1.737, "bond_order": 0.58, "charge": -0.77, "hydrogen_bonds_accepted": 1, "angle_from_the_leaving_atom": 86}, {"atoms": "Si2–O3", "group": "OH", "length_ang": 1.669, "bond_order": 0.73, "charge": -0.89, "hydrogen_bonds_accepted": 0, "angle_from_the_leaving_atom": 90}, {"atoms": "Si2–C4", "group": "CH₂(Cl)", "length_ang": 1.898, "bond_order": 0.72, "charge": -0.69, "angle_from_the_leaving_atom": 95}, {"atoms": "Si2–F8", "group": "F", "length_ang": 1.732, "bond_order": 0.48, "charge": -0.65, "hydrogen_bonds_accepted": 0, "angle_from_the_leaving_atom": 172}], "other_changing_bonds": [{"atoms": "O1–H26", "length_ang": 1.235, "bond_order": 0.38}, {"atoms": "O11–H26", "length_ang": 1.176, "bond_order": 0.45}], "other_imaginary_modes_counted_as_real_per_cm": ["46i"]}, "intermediate 1", "saddle 2", "intermediate 2", "saddle 3", "intermediate 3", "saddle 4", "the products' complex"], "barrier_at_25_C_kJ_per_mol": {"ωB97M-V": 70.0, "PBE0-D3(BJ)": 73.4, "r²SCAN-D4": 66.2, "LC-ωPBE-D3(BJ)": 74.2, "ωB97M-V in C-PCM": 81.7}}, "a_third_path": {"mechanism": "associative: the centre takes a new group, and the bond breaks afterwards", "points": ["the reactants' complex", {"point": "saddle 7", "what": "Between the two ends of its descents, Si2–F8 forms, H13 moves from O12 to O1, H14 moves from O9 to O3 and H29 moves from F8 to O12.", "unstable_mode_per_cm": "247i", "that_mode_mostly_changes": ["F8–H29", "O12–H29", "Si2–F8"], "free_energy_at_25_C_kJ_per_mol": {"ωB97M-V": 72.4, "PBE0-D3(BJ)": 81.9, "r²SCAN-D4": 75.2, "LC-ωPBE-D3(BJ)": 81.2, "ωB97M-V in C-PCM": 72.1}, "energy_without_thermal_terms_by_ωB97M-V_kJ_per_mol": 5.9, "centre": "Si2", "centre's_charge": 1.81, "centre's_neighbours": [{"atoms": "Si2–O6", "group": "O(Si), which leaves", "length_ang": 1.621, "bond_order": 0.76, "charge": -1.0, "hydrogen_bonds_accepted": 0}, {"atoms": "Si2–O1", "group": "OH", "length_ang": 1.637, "bond_order": 0.78, "charge": -0.9, "hydrogen_bonds_accepted": 1, "angle_from_the_leaving_atom": 119}, {"atoms": "Si2–O3", "group": "OH₂", "length_ang": 1.789, "bond_order": 0.5, "charge": -0.71, "hydrogen_bonds_accepted": 0, "angle_from_the_leaving_atom": 94}, {"atoms": "Si2–C4", "group": "CH₂(Cl)", "length_ang": 1.87, "bond_order": 0.77, "charge": -0.69, "angle_from_the_leaving_atom": 121}, {"atoms": "Si2–F8", "group": "F", "length_ang": 2.177, "bond_order": 0.21, "charge": -0.55, "hydrogen_bonds_accepted": 1, "angle_from_the_leaving_atom": 83}], "other_changing_bonds": [{"atoms": "O3–H14", "length_ang": 1.034, "bond_order": 0.63}, {"atoms": "F8–H29", "length_ang": 1.151, "bond_order": 0.4}, {"atoms": "O9–H14", "length_ang": 1.522, "bond_order": 0.19}, {"atoms": "O12–H29", "length_ang": 1.197, "bond_order": 0.42}]}, {"point": "intermediate 5", "what": "an adduct", "molecules": "Si₂CH₉O₃ClF⁺ + 4 H₂O", "free_energy_at_25_C_kJ_per_mol": {"ωB97M-V": 25.9, "PBE0-D3(BJ)": 35.3, "r²SCAN-D4": 30.2, "LC-ωPBE-D3(BJ)": 33.0, "ωB97M-V in C-PCM": 27.2}, "energy_without_thermal_terms_by_ωB97M-V_kJ_per_mol": -39.7, "centre": "Si2", "centre's_charge": 1.84, "centre's_neighbours": [{"atoms": "Si2–O6", "group": "O(Si), which leaves", "length_ang": 1.642, "bond_order": 0.73, "charge": -1.01, "hydrogen_bonds_accepted": 0}, {"atoms": "Si2–O1", "group": "OH₂", "length_ang": 1.715, "bond_order": 0.6, "charge": -0.73, "hydrogen_bonds_accepted": 0, "angle_from_the_leaving_atom": 118}, {"atoms": "Si2–O3", "group": "OH₂", "length_ang": 1.908, "bond_order": 0.4, "charge": -0.7, "hydrogen_bonds_accepted": 0, "angle_from_the_leaving_atom": 86}, {"atoms": "Si2–C4", "group": "CH₂(Cl)", "length_ang": 1.886, "bond_order": 0.75, "charge": -0.68, "angle_from_the_leaving_atom": 124}, {"atoms": "Si2–F8", "group": "F", "length_ang": 1.691, "bond_order": 0.52, "charge": -0.63, "hydrogen_bonds_accepted": 0, "angle_from_the_leaving_atom": 94}], "imaginary_modes_counted_as_real_per_cm": ["18i"]}, {"point": "saddle 8", "what": "Between the two ends of its descents, H23 moves from O1 to O10.", "unstable_mode_per_cm": "282i", "that_mode_mostly_changes": ["O10–H23", "O1–H23"], "free_energy_at_25_C_kJ_per_mol": {"ωB97M-V": 27.7, "PBE0-D3(BJ)": 36.6, "r²SCAN-D4": 30.9, "LC-ωPBE-D3(BJ)": 34.6, "ωB97M-V in C-PCM": 29.5}, "energy_without_thermal_terms_by_ωB97M-V_kJ_per_mol": -38.6, "centre": "Si2", "centre's_charge": 1.83, "centre's_neighbours": [{"atoms": "Si2–O6", "group": "O(Si), which leaves", "length_ang": 1.643, "bond_order": 0.73, "charge": -1.01, "hydrogen_bonds_accepted": 0}, {"atoms": "Si2–O1", "group": "OH₂", "length_ang": 1.703, "bond_order": 0.62, "charge": -0.76, "hydrogen_bonds_accepted": 0, "angle_from_the_leaving_atom": 118}, {"atoms": "Si2–O3", "group": "OH₂", "length_ang": 1.929, "bond_order": 0.38, "charge": -0.7, "hydrogen_bonds_accepted": 0, "angle_from_the_leaving_atom": 85}, {"atoms": "Si2–C4", "group": "CH₂(Cl)", "length_ang": 1.886, "bond_order": 0.75, "charge": -0.68, "angle_from_the_leaving_atom": 124}, {"atoms": "Si2–F8", "group": "F", "length_ang": 1.691, "bond_order": 0.52, "charge": -0.63, "hydrogen_bonds_accepted": 0, "angle_from_the_leaving_atom": 94}], "other_changing_bonds": [{"atoms": "O1–H23", "length_ang": 1.141, "bond_order": 0.48}, {"atoms": "O10–H23", "length_ang": 1.286, "bond_order": 0.35}]}, "intermediate 1", "saddle 2", "intermediate 2", "saddle 3", "intermediate 3", "saddle 4", "the products' complex"], "barrier_at_25_C_kJ_per_mol": {"ωB97M-V": 72.4, "PBE0-D3(BJ)": 81.9, "r²SCAN-D4": 75.2, "LC-ωPBE-D3(BJ)": 81.2, "ωB97M-V in C-PCM": 72.1}}, "net_reaction": {"about": "That bond's reaction with the neutral reagent, between separate molecules in the continuum with no explicit water, each at 1 mol/L but for water, which is pure. Against eight measured equilibria, ωB97M-V's net reactions are 28 kJ/mol (109%) too favourable for the four in which HF replaces a borate's OH, and 6 (47%) off on average for the rest. Against the NBS tables (Wagman et al., J. Phys. Chem. Ref. Data 11, Suppl. 2, 1982), ωB97M-V in SMD hydrates a lone HF 14 kJ/mol (43%) too weakly, and a water 4 kJ/mol (16%) too strongly, which by itself makes the side with HF too high.", "smiles": "F + O[Si](O)(CCl)O[SiH3] >> O[SiH3] + O[Si](O)(F)CCl", "free_energy_at_25_C_kJ_per_mol": {"ωB97M-V": -27.4, "PBE0-D3(BJ)": -25.1, "r²SCAN-D4": -29.7, "LC-ωPBE-D3(BJ)": -24.0, "CCSD(T)": -24.9, "ωB97M-V in C-PCM": -24.3}, "energy_without_thermal_terms_by_ωB97M-V_kJ_per_mol": -21.0}, "other_saddles_or_held_points": {"about": "These are the structures' own B3LYP-D4 energies, with no thermal terms, above the reactants' complex. None is on the paths above.", "list": [{"between": ["intermediate 4", "intermediate 3"], "is_a_saddle": true, "energy_kJ_per_mol": 38.1, "changing_bonds_ang": ["O–H 1.27", "O–H 1.15"]}]}, "starts_in_the_search": 9374, "doubts": ["Some of these results are doubtful; see the notes after them."], "series": ["Si(OH)₂R–OSiH₃, in which what changes is the group R on the centre", "Si(CH₂Cl)(OH)₂–OSiH₃ with each etchant"], "structures_ang": {"the separate cluster": ["O 0.907 -0.767 2.161", "Si 0.746 -0.020 0.715", "O 1.870 1.166 0.806", "C 1.090 -1.209 -0.687", "Cl 0.921 -0.357 -2.291", "O -0.747 0.593 0.526", "Si -2.075 0.906 -0.398", "H 0.304 -1.491 2.392", "H 1.916 1.835 0.107", "H 2.110 -1.614 -0.648", "H 0.378 -2.046 -0.699", "H -2.448 -0.300 -1.175", "H -3.182 1.275 0.514", "H -1.789 2.029 -1.321"], "the reactants' complex": ["O 0.044 1.287 1.516", "Si 1.036 1.237 0.200", "O 0.887 -0.264 -0.427", "C 2.791 1.662 0.668", "Cl 3.461 0.475 1.873", "O 0.576 2.286 -0.942", "Si -0.550 3.038 -1.884", "F -2.190 -2.620 -1.391", "O -0.707 -1.083 -2.425", "O -2.053 -0.384 2.047", "O -1.463 -2.625 1.078", "O 1.158 -2.554 0.972", "H 0.030 2.071 2.087", "H 1.058 -1.076 0.115", "H 2.857 2.657 1.128", "H 3.454 1.639 -0.207", "H -1.207 2.035 -2.758", "H -1.564 3.689 -1.021", "H 0.147 4.050 -2.707", "H -0.454 -2.664 1.063", "H -1.182 -0.317 -2.789", "H -1.544 -1.920 -1.871", "H -0.107 -0.725 -1.716", "H -1.729 -1.686 1.471", "H -2.848 -0.008 1.638", "H -1.772 -2.654 0.121", "H -1.322 0.251 1.844", "H 1.609 -2.515 1.832", "H 1.584 -3.280 0.485"], "saddle 1": ["O 1.265 -1.902 0.434", "Si 0.126 -0.716 0.903", "O 1.219 0.525 0.727", "C -1.259 -0.898 -0.361", "Cl -1.307 -2.509 -1.208", "O -0.239 -1.233 2.405", "Si -1.276 -0.889 3.645", "F -1.151 1.000 1.427", "O 2.522 -1.659 -1.735", "O 2.135 0.855 -1.808", "O -1.567 2.612 -0.284", "O -0.319 2.044 -2.434", "H 1.016 -2.826 0.585", "H 0.875 1.384 1.016", "H -2.238 -0.781 0.116", "H -1.167 -0.139 -1.148", "H -0.908 0.381 4.311", "H -2.678 -0.835 3.171", "H -1.137 -2.000 4.617", "H -1.402 1.873 0.496", "H 2.058 -2.133 -2.449", "H 2.001 -1.826 -0.836", "H 2.431 -0.643 -1.909", "H 2.914 1.418 -1.942", "H 1.930 0.879 -0.839", "H -1.062 2.347 -1.149", "H -2.518 2.636 -0.493", "H 0.558 1.620 -2.283", "H -0.820 1.412 -2.974"], "intermediate 1": ["O 1.342 0.422 0.872", "Si 0.925 -1.148 0.436", "O -0.835 -0.463 0.027", "C 0.120 -2.232 1.756", "Cl -0.503 -3.775 1.012", "O 0.966 -1.567 -1.159", "Si 2.025 -2.334 -2.162", "F 2.498 -1.728 0.741", "O -2.204 0.877 1.971", "O -0.802 3.418 -0.860", "O -1.023 1.026 -2.192", "O -0.165 2.438 1.381", "H 2.260 0.530 1.169", "H -1.369 -0.023 0.736", "H 0.840 -2.536 2.525", "H -0.741 -1.756 2.240", "H 2.339 -3.696 -1.665", "H 1.368 -2.435 -3.487", "H 3.281 -1.558 -2.299", "H -0.924 0.078 -0.807", "H -3.116 1.148 1.775", "H -2.232 0.471 2.853", "H -0.871 2.625 -1.446", "H -0.113 3.979 -1.252", "H 0.477 1.669 1.174", "H -0.301 0.816 -2.807", "H -1.839 0.888 -2.701", "H -0.998 1.981 1.704", "H -0.404 2.883 0.467"], "saddle 2": ["O -1.006 0.457 0.874", "Si 0.127 1.667 0.350", "O -0.233 2.683 -0.912", "C 1.817 1.668 1.198", "Cl 3.193 1.985 0.050", "O 0.649 0.436 -0.887", "Si 0.546 0.538 -2.558", "F -0.559 2.695 1.519", "O 0.112 -3.485 -0.762", "O -2.655 0.649 2.822", "O -1.798 -1.506 -0.481", "O 1.704 -1.540 0.010", "H -2.600 -1.883 -0.085", "H -0.650 3.524 -0.676", "H 2.025 0.697 1.667", "H 1.883 2.445 1.968", "H -0.856 0.711 -2.991", "H 1.399 1.622 -3.086", "H 1.056 -0.769 -3.038", "H -1.645 0.601 1.662", "H -2.207 0.582 3.682", "H 0.054 -4.270 -0.193", "H 0.240 -3.823 -1.664", "H 1.195 -0.564 -0.445", "H -3.132 1.495 2.857", "H -1.285 -0.378 0.314", "H -1.166 -2.258 -0.573", "H 1.182 -2.344 -0.291", "H 2.610 -1.634 -0.329"], "intermediate 2": ["O -1.016 0.473 0.907", "Si 0.075 1.699 0.382", "O -0.278 2.607 -0.954", "C 1.766 1.724 1.219", "Cl 3.114 2.137 0.070", "O 0.671 0.408 -0.854", "Si 0.573 0.460 -2.547", "F -0.636 2.761 1.481", "O 0.084 -3.501 -0.713", "O -2.742 0.810 2.757", "O -1.806 -1.562 -0.279", "O 1.784 -1.580 0.151", "H -1.137 -2.265 -0.472", "H -0.730 3.449 -0.796", "H 2.012 0.743 1.647", "H 1.807 2.473 2.018", "H -0.840 0.563 -2.958", "H 1.386 1.568 -3.080", "H 1.137 -0.842 -2.969", "H -1.686 0.645 1.669", "H -2.791 0.030 3.334", "H -0.042 -4.317 -0.201", "H 0.198 -3.790 -1.633", "H 1.162 -0.434 -0.440", "H -2.533 1.550 3.350", "H -1.287 -0.398 0.368", "H -2.207 -1.336 -1.133", "H 1.271 -2.370 -0.154", "H 2.691 -1.702 -0.171"], "saddle 3": ["O -0.949 0.386 0.945", "Si 0.078 1.640 0.437", "O -0.304 2.545 -0.897", "C 1.789 1.681 1.236", "Cl 3.078 2.266 0.092", "O 0.715 0.380 -0.853", "Si 0.639 0.485 -2.540", "F -0.619 2.714 1.539", "O -0.078 -3.400 -0.830", "O -2.592 0.578 2.966", "O -1.844 -1.490 -0.268", "O 1.801 -1.668 0.124", "H -1.181 -2.205 -0.502", "H -0.759 3.383 -0.728", "H 2.101 0.680 1.564", "H 1.819 2.357 2.097", "H -0.769 0.555 -2.974", "H 1.423 1.635 -3.029", "H 1.250 -0.782 -3.002", "H -1.559 0.537 1.736", "H -2.132 0.682 3.815", "H -0.266 -4.247 -0.393", "H 0.003 -3.609 -1.775", "H 1.191 -0.461 -0.459", "H -3.190 1.341 2.916", "H -1.346 -0.557 0.307", "H -2.237 -1.186 -1.104", "H 1.243 -2.414 -0.202", "H 2.694 -1.828 -0.219"], "intermediate 3": ["O 0.827 -0.869 -1.421", "Si -0.328 -1.722 -0.557", "O -0.075 -2.003 1.070", "C -2.075 -1.948 -1.231", "Cl -2.448 -0.805 -2.596", "O -0.841 0.071 0.090", "Si -1.476 0.481 1.608", "F 0.234 -3.231 -1.055", "O -0.684 2.140 -1.489", "O 2.221 -0.740 2.117", "O 1.327 2.910 0.224", "O 2.465 0.649 -0.018", "H 1.355 -1.413 -2.026", "H 0.073 -2.932 1.307", "H -2.831 -1.762 -0.457", "H -2.223 -2.958 -1.632", "H -2.052 1.831 1.425", "H -2.524 -0.499 1.953", "H -0.406 0.510 2.622", "H -0.794 0.826 -0.583", "H -0.380 1.942 -2.390", "H -1.525 2.615 -1.597", "H 2.040 1.587 0.095", "H 1.397 -1.223 1.881", "H 1.995 -0.219 2.904", "H 1.863 3.656 -0.089", "H 0.585 2.823 -0.419", "H 2.422 0.160 0.888", "H 1.857 0.122 -0.625"], "saddle 4": ["O 0.935 -0.869 -1.377", "Si -0.097 -1.982 -0.732", "O 0.085 -2.149 0.892", "C -1.865 -2.018 -1.341", "Cl -2.065 -1.161 -2.929", "O -0.920 0.250 0.178", "Si -1.594 0.494 1.672", "F 0.505 -3.377 -1.332", "O -0.866 2.380 -1.495", "O 2.093 -0.682 2.212", "O 1.047 2.987 0.378", "O 2.316 0.801 0.148", "H 1.515 -1.180 -2.092", "H 0.119 -3.053 1.247", "H -2.558 -1.551 -0.635", "H -2.174 -3.059 -1.508", "H -2.331 1.782 1.665", "H -2.531 -0.616 1.961", "H -0.547 0.533 2.719", "H -0.933 0.991 -0.476", "H -0.559 2.210 -2.400", "H -1.692 2.880 -1.592", "H 1.819 1.704 0.266", "H 1.397 -1.276 1.853", "H 2.872 -1.246 2.343", "H 1.593 3.761 0.167", "H 0.363 2.934 -0.331", "H 2.288 0.270 1.033", "H 1.785 0.241 -0.493"], "the products' complex": ["O 2.156 1.299 0.599", "Si 2.192 0.035 -0.440", "O 0.973 -0.967 -0.089", "C 2.046 0.587 -2.208", "Cl 1.989 -0.820 -3.355", "O -1.483 -0.644 -1.131", "Si -1.921 -0.724 -2.736", "F 3.605 -0.717 -0.249", "O -0.261 2.683 0.947", "O -1.813 -0.525 2.896", "O 0.515 -1.909 2.336", "O -2.125 0.930 0.829", "H 2.908 1.911 0.663", "H 0.830 -1.337 0.832", "H 1.125 1.167 -2.361", "H 2.900 1.213 -2.502", "H -1.575 -2.052 -3.295", "H -3.385 -0.515 -2.757", "H -1.245 0.336 -3.521", "H -0.558 -0.850 -0.840", "H 0.615 2.239 0.891", "H -2.031 0.330 1.666", "H -0.264 3.146 1.800", "H -2.540 -1.148 3.052", "H -1.011 -1.081 2.747", "H 0.447 -2.878 2.354", "H 1.222 -1.693 2.968", "H -1.379 1.639 0.880", "H -1.933 0.345 0.024"], "saddle 5": ["O -1.955 2.195 0.376", "Si -0.868 0.976 0.149", "O 0.481 1.266 -0.798", "C -0.633 -0.283 1.536", "Cl -1.635 -1.796 1.399", "O -1.749 0.107 -1.004", "Si -3.342 0.019 -1.434", "F 0.282 2.125 1.542", "O 2.418 1.359 2.194", "O -0.213 -2.006 -1.904", "O 1.813 -2.293 -0.487", "O 2.746 0.059 -0.059", "H -1.697 2.866 1.026", "H 0.343 1.043 -1.733", "H 0.413 -0.613 1.583", "H -0.892 0.160 2.503", "H -4.222 0.019 -0.241", "H -3.705 1.163 -2.305", "H -3.522 -1.245 -2.185", "H 0.046 -1.804 -2.818", "H 2.703 0.784 1.417", "H 1.392 1.735 1.916", "H 2.345 0.781 2.974", "H -0.785 -1.252 -1.615", "H 0.936 -2.151 -1.082", "H 1.552 -2.699 0.359", "H 2.230 -1.376 -0.285", "H 3.531 0.273 -0.589", "H 1.987 0.587 -0.436"], "intermediate 4": ["O -0.640 0.256 2.903", "Si 0.317 -0.507 1.765", "O -0.369 -1.513 0.537", "C 2.210 -0.411 1.851", "Cl 3.027 1.117 1.298", "O 0.082 0.853 0.659", "Si -0.615 2.328 0.927", "F 0.423 -1.937 2.757", "O -2.193 -0.809 -0.997", "O 1.548 -1.875 -1.578", "O -1.318 0.775 -2.877", "O 1.040 0.624 -1.688", "H -0.770 -0.239 3.725", "H -1.394 -1.077 -0.344", "H 2.534 -0.559 2.890", "H 2.648 -1.223 1.253", "H -0.376 3.116 -0.309", "H -0.005 3.043 2.072", "H -2.079 2.216 1.135", "H -0.527 -2.424 0.835", "H 1.309 -0.369 -1.756", "H -1.875 -0.174 -1.724", "H 1.252 -2.401 -2.338", "H 0.878 -2.022 -0.879", "H -2.875 -0.345 -0.477", "H -1.714 1.663 -2.885", "H -1.438 0.422 -3.776", "H 0.691 0.739 -0.716", "H 0.226 0.732 -2.263"], "saddle 6": ["O -1.716 0.730 1.245", "Si -0.606 1.922 0.641", "O -1.002 2.924 -0.633", "C 1.067 2.061 1.525", "Cl 2.505 2.142 0.409", "O -0.063 0.679 -0.491", "Si -0.021 0.655 -2.143", "F -1.322 3.006 1.788", "O -0.775 -3.175 0.101", "O 3.283 -1.705 -0.517", "O -2.610 -1.234 0.172", "O 1.015 -1.325 0.621", "H -1.943 -1.977 0.111", "H -1.414 3.763 -0.382", "H 1.234 1.189 2.173", "H 1.125 2.963 2.145", "H -1.386 0.714 -2.720", "H 0.801 1.750 -2.705", "H 0.595 -0.644 -2.514", "H -2.310 1.024 1.954", "H 3.990 -1.204 -0.078", "H -0.671 -3.628 -0.753", "H -0.911 -3.877 0.759", "H 0.578 -0.499 0.171", "H 3.257 -1.357 -1.424", "H -2.141 -0.278 0.672", "H -2.889 -1.025 -0.736", "H 0.409 -2.107 0.438", "H 1.922 -1.488 0.172"], "saddle 7": ["O 0.669 0.968 0.195", "Si 0.336 -0.626 0.361", "O -1.451 -0.549 0.390", "C 0.534 -1.336 2.079", "Cl 0.313 -3.139 2.061", "O 0.379 -1.574 -0.953", "Si 1.422 -2.373 -1.958", "F 2.501 -0.831 0.265", "O -2.511 1.174 1.933", "O -1.492 2.533 -0.249", "O -2.547 0.387 -1.774", "O 3.319 1.321 -0.143", "H 2.423 1.723 -0.051", "H -1.886 0.064 1.100", "H 1.521 -1.139 2.510", "H -0.236 -0.933 2.751", "H 2.213 -3.374 -1.209", "H 0.578 -3.063 -2.961", "H 2.319 -1.418 -2.647", "H -1.901 -0.306 -0.487", "H -2.234 1.921 1.356", "H -2.059 1.314 2.780", "H -0.085 1.597 0.036", "H -1.409 3.433 -0.600", "H -1.959 2.010 -0.935", "H -3.495 0.215 -1.895", "H -2.129 0.141 -2.616", "H 3.863 1.675 0.583", "H 3.006 0.186 0.078"], "intermediate 5": ["O 0.733 0.652 0.664", "Si 0.327 -0.974 0.304", "O -1.280 -0.293 -0.467", "C -0.729 -1.899 1.564", "Cl -1.394 -3.427 0.825", "O 0.667 -1.542 -1.198", "Si 1.894 -2.380 -1.920", "F 1.800 -1.472 0.969", "O -2.804 1.298 1.043", "O -0.575 2.649 0.028", "O 2.953 1.344 1.718", "O -0.939 1.435 -2.473", "H 1.628 0.896 1.111", "H -1.906 0.219 0.121", "H -0.144 -2.212 2.436", "H -1.596 -1.318 1.903", "H 2.112 -3.679 -1.241", "H 1.485 -2.616 -3.324", "H 3.149 -1.591 -1.896", "H -1.175 0.251 -1.299", "H -2.835 1.102 1.993", "H -3.729 1.423 0.775", "H 0.171 1.536 0.397", "H -0.716 2.481 -0.930", "H -1.446 2.446 0.437", "H 3.334 0.657 2.289", "H 2.848 2.121 2.293", "H -1.674 1.590 -3.089", "H -0.157 1.303 -3.033"], "saddle 8": ["O 0.693 0.671 0.675", "Si 0.326 -0.957 0.338", "O -1.302 -0.315 -0.474", "C -0.740 -1.882 1.590", "Cl -1.240 -3.495 0.903", "O 0.682 -1.535 -1.158", "Si 1.916 -2.379 -1.859", "F 1.792 -1.450 1.021", "O -2.831 1.343 0.995", "O -0.593 2.618 0.009", "O 2.833 1.470 1.862", "O -0.943 1.451 -2.471", "H 1.561 0.923 1.149", "H -1.935 0.202 0.097", "H -0.185 -2.101 2.509", "H -1.667 -1.356 1.847", "H 2.128 -3.672 -1.167", "H 1.522 -2.629 -3.264", "H 3.171 -1.590 -1.831", "H -1.189 0.223 -1.305", "H -2.882 1.187 1.952", "H -3.745 1.503 0.710", "H 0.101 1.598 0.373", "H -0.723 2.451 -0.955", "H -1.475 2.426 0.409", "H 3.647 1.203 1.403", "H 2.925 1.111 2.760", "H -1.682 1.641 -3.072", "H -0.167 1.338 -3.044"]}, "notes_on_the_results": {"doubts": ["For saddle 4: the surface is so flat that the vibrations don't confirm it as a saddle."]}, "run_times": ["search by a learned potential (OrbMol-v2) plus a model of solvation (29 atoms): 616 s on 32 vCPUs (AMD EPYC).", "convergence of saddles, with the descents to their ends, by B3LYP-D4 in C-PCM water, in PySCF, 10 runs (29 atoms): 481 to 960 s each on 8 vCPUs (AMD EPYC, Intel Xeon).", "relaxation of the lowest candidates by B3LYP-D4 in C-PCM water, in PySCF, 8 runs (29 atoms): 71 to 624 s each on 8 vCPUs (AMD EPYC, Intel Xeon).", "vibrations by B3LYP-D4 in C-PCM water, in PySCF, 15 runs (29 atoms): 558 to 848 s each on 32 vCPUs (AMD EPYC, Intel Xeon).", "def2-TZVPD single points in PySCF, in four functionals in SMD water, and in ωB97M-V also in C-PCM and a vacuum, 17 runs (29 atoms): 522 to 721 s each on 8 vCPUs (AMD EPYC, Intel Xeon).", "search by a learned potential (OrbMol-v2) plus a model of solvation, 2 runs (14 to 15 atoms): 122 to 392 s each on 16 vCPUs (AMD EPYC).", "relaxation of the lowest candidates by B3LYP-D4 in C-PCM water, in PySCF, 5 runs (2 to 15 atoms): 12 to 190 s each on 4 vCPUs (AMD EPYC, Intel Xeon).", "vibrations by B3LYP-D4 in C-PCM water, in PySCF (14 atoms): 149 s on 16 vCPUs (AMD EPYC).", "vibrations by B3LYP-D4 in C-PCM water, in PySCF, 4 runs (2 to 15 atoms): 7 to 311 s each on 4 vCPUs (AMD EPYC).", "search by a learned potential (OrbMol-v2) plus a model of solvation, 3 runs (2 to 10 atoms): 11 to 107 s each on 4 vCPUs (AMD EPYC).", "def2-TZVPD single points in PySCF, in four functionals in SMD water, and in ωB97M-V also in C-PCM and a vacuum, 5 runs (2 to 15 atoms): 11 to 186 s each on 4 vCPUs (AMD EPYC)."]}